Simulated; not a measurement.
{"formula": "Na5W14O44", "space_group": "P-1", "property": "band gap", "method": {"name": "HSE06, without phonons or spin–orbit coupling", "program": "dft", "known_error": "In our tests HSE06 left no gap in two magnets that are measured to have one of about 1 eV or more."}, "notes": ["The calculation keeps the crystal's symmetry, so it could miss a gap that needs orbitals or charges to order, or atoms to pair.", "Spin–orbit coupling, which is left out, can open a gap in a partly filled 4d or 5d shell.", "The remaining notes are on the crystal's structure and ground state.", "r²SCAN+U can choose the wrong magnetic order, or give one to a crystal that really has none."], "caution": "The crystal's structure or ground state is in some doubt; see the notes after the results.", "values": {"band_gap_eV": 0.0}, "structure": {"cell": {"a": 7.289, "b": 7.308, "c": 18.515, "alpha": 96.15, "beta": 90.67, "gamma": 119.62}, "sites": [["Na", "1a", 0, 0, 0], ["Na", "2i", 0.1883, 0.3434, 0.1612], ["Na", "2i", 0.3008, 0.058, 0.6128], ["W", "2i", 0.1895, 0.864, 0.1845], ["W", "2i", 0.2255, 0.4552, 0.3732], ["W", "2i", 0.213, 0.9561, 0.4014], ["W", "2i", 0.2783, 0.552, 0.5962], ["W", "2i", 0.2903, 0.1251, 0.8194], ["W", "2i", 0.3173, 0.6344, 0.8139], ["W", "2i", 0.3445, 0.6869, 0.0267], ["O", "2i", 0.0131, 0.05, 0.8482], ["O", "2i", 0.0227, 0.4163, 0.8271], ["O", "2i", 0.0598, 0.618, 0.6085], ["O", "2i", 0.0689, 0.26, 0.6089], ["O", "2i", 0.1503, 0.173, 0.3917], ["O", "2i", 0.1882, 0.9173, 0.2794], ["O", "2i", 0.1988, 0.4081, 0.2805], ["O", "2i", 0.208, 0.8198, 0.0651], ["O", "2i", 0.2172, 0.4245, 0.0469], ["O", "2i", 0.2327, 0.8394, 0.8264], ["O", "2i", 0.2425, 0.086, 0.7265], ["O", "2i", 0.2606, 0.5141, 0.5014], ["O", "2i", 0.249, 0.991, 0.4944], ["O", "2i", 0.2913, 0.5856, 0.7179], ["O", "2i", 0.3003, 0.7442, 0.3844], ["O", "2i", 0.3358, 0.6836, 0.9311], ["O", "2i", 0.3824, 0.1756, 0.9378], ["O", "2i", 0.3845, 0.4196, 0.8321], ["O", "2i", 0.3934, 0.1612, 0.1737], ["O", "2i", 0.405, 0.7978, 0.1814], ["O", "2i", 0.4861, 0.4681, 0.6111], ["O", "2i", 0.4884, 0.8363, 0.6127]], "relaxed_in": "r²SCAN+U (U = 3 eV on W)", "starting_structure": "a measured one from the Crystallography Open Database"}, "ground_state": {"method": "r²SCAN+U", "program": "dft", "energy_above_hull_meV_per_atom": 10, "band_gap_eV": 0.0, "band_gap_with_spin_orbit_eV": 0.0, "magnetic_order": "ferromagnetic", "kind_of_order_is_decided_in_this_method": false}, "notes_on_the_results": {"notes": ["It isn't counted as a half-metal in HSE06: the minority spin has a gap of 3.92 eV, but the Fermi level lies at or beyond its upper edge.", "The remaining notes are on the crystal's structure and ground state.", "The magnetic order is undecided, since a rougher run with opposed spins, which are slight within the atomic spheres, ended near or below parallel spins and wasn't followed up.", "The ground state's Fermi level lies about 0.2 eV above a gap of about 2.7 eV, with 1 electron between them for every 63 atoms. A functional without exact exchange, or a high symmetry, can spread out a carrier that the real crystal traps.", "The crystal comes out as a metal with its U, which suits insulators: a U favours moments, and an order of charges or orbitals that would open a gap can be missed.", "Spin–orbit coupling takes the ground state's density of states at the Fermi level from 0.05 to 0.08 per eV per atom."]}, "run_times": {"this_property": ["HSE06 single point with band energies, 2 runs (63 atoms, 9 k-points, bands at 3 k-points, spin-polarised): 1.8 to 3.1 min each on 32 vCPUs.", "PBEsol+U single point, 2 runs (63 atoms, 4 k-points, spin-polarised): 28 to 32 s each on 4 vCPUs (Intel Xeon).", "PBEsol+U search for the lowest filling of the orbitals (63 atoms, 4 k-points, spin-polarised, light settings): 2.9 min on 4 vCPUs (Intel Xeon).", "Together these used 2.9 vCPU-hours."]}}